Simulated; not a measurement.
{"material": "BiBrTe on TiNBr", "family": "stacked monolayers of unlike semiconductors", "design": {"first": "TiNBr", "second": "BiBrTe"}, "what": "The band offsets of one monolayer on another. The barrier for an electron is the second sheet's conduction edge less the first's, and for a hole the first's valence edge less the second's. Where a sheet's two faces are of different elements, the one named last faces the other sheet. A polar sheet's free structure may be given either way up. No sheet's stability was tested. Structures are Cartesian, in Å.", "method": "The programs are VASP 6.6.1 (our patched build r9) and our DFT code, both without spin polarisation. Each free sheet is relaxed in r²SCAN+rVV10 in VASP, within its structure type, after a rough relaxation in PBEsol. Its band edges against the vacuum are from HSE06 in VASP, plus a shift by spin–orbit coupling. Its r²SCAN edges, which are given for comparison, are also VASP's, without the coupling. For TiNBr, the spin–orbit shift is from r²SCAN in VASP. For BiBrTe, the spin–orbit shift is the difference between HSE06's bands with and without the coupling, in our DFT code. That sheet's bands are then interpolated onto a finer k-mesh, with the help of r²SCAN's bands with the coupling, also from our DFT code. The rise in the vacuum level across BiBrTe is from HSE06 in VASP, plus what the coupling adds to it in our DFT code's HSE06. A slightly strained common cell gives the spacing, the binding and the dipole that joining makes, which is added to the offsets. The stack is relaxed in r²SCAN+rVV10 in VASP, with no dipole correction, and then in our DFT code, with a dipole correction, to forces of 0.03 eV/Å. Its binding and dipole are from single points in r²SCAN+rVV10 in our DFT code, with a dipole correction and without spin–orbit coupling. The common cell stands for a twisted or incommensurate stack, on which the spacing and binding depend. The sheets' mixing of states and screening of each other are left out, as are excitons, and an alloy is one ordered cell. The check against measurements used only VASP, with spin–orbit shifts from r²SCAN, so the steps in our DFT code are untested against measurement.", "check_against_measurements": {"summary": "No barrier for electrons was scored against a measurement in this family. Five between dichalcogenides of Mo, W or Pt were missed by 0.07 eV on average (Baranowski 2017, Li 2021, Catanzaro 2023, Zhao 2024, Zhang 2025). The one that was found for another sheet, from MoS₂ into BN, is converted from two measurements for holes that disagree (Xing 2020, Huberich 2026), and the calculation is 1.3 eV under their mean. The barrier for holes failed its check, mostly through doubtful measurements that it missed by up to 2.8 eV, as from WSe₂ into SnS₂ (Zribi 2019). It was 0.4 to 0.5 eV too small into BN from three dichalcogenides (Ulstrup 2019, Sushko 2020, Magorrian 2022), and 0.4 too large from MoSe₂ into PbI₂ (Xiao 2020). From WS₂ into GaS it is 0.97 eV, against 0.58 for stoichiometric GaS and 0.92 for a sulphur-poor film (Lu 2021). The least change below is a guess from those misses. No binding energy was checked.", "properties": {"barrier for electrons": {"bar": "unchecked", "least_change_taken_as_resolved": "0.6 eV"}}, "failed": {"barrier for holes": "an error in a change of 1.12 eV, against a bar of 0.35 and 1.07 for predicting no change, mostly through three doubtful measurements among nine"}}, "caution": "Some of these results are doubtful; see the notes after them.", "first": {"name": "TiNBr", "formula": "TiNBr", "structure_type": "rectangular, like FeOCl", "edges_against_the_facing_vacuum_eV": {"r2SCAN": {"valence": -6.545, "conduction": -5.611}, "HSE06": {"valence": -6.939, "conduction": -5.342}, "HSE06_with_spin_orbit_shift": {"valence": -6.931, "conduction": -5.334}}, "edges_in_this_cell's_zone": ["Γ", "Γ"], "gap_eV": 1.597, "least_direct_gap_eV": 1.597, "vacuum_rise_from_far_to_facing_side_eV": -0.0, "before_relaxing": {"symbols": ["Ti", "Ti", "N", "Br", "N", "Br"], "cell": [[3.349, 0.0, 0.0], [0.0, 3.927, 0.0], [0.0, 0.0, 19.49912]], "positions": [[0.0, 0.0, 10.41612], [1.6745, 1.9635, 9.083], [0.0, 1.9635, 10.16616], [1.6745, 0.0, 12.49912], [1.6745, 0.0, 9.33296], [0.0, 1.9635, 7.0]]}, "relaxed": {"symbols": ["Ti", "Ti", "N", "Br", "N", "Br"], "cell": [[3.354744, 0.0, 0.0], [0.0, 3.920715, 0.0], [0.0, 0.0, 19.479949]], "positions": [[0.0, 0.0, 10.496397], [1.677372, 1.960358, 8.983553], [0.0, 1.960358, 10.085304], [1.677372, 0.0, 12.479949], [1.677372, 0.0, 9.394645], [0.0, 1.960358, 7.0]]}}, "second": {"name": "BiBrTe", "formula": "BiTeBr", "structure_type": "octahedra, like CdI₂", "edges_against_the_facing_vacuum_eV": {"r2SCAN": {"valence": -5.971, "conduction": -3.974}, "HSE06": {"valence": -6.179, "conduction": -3.907}, "HSE06_with_spin_orbit_shift": {"valence": -5.849, "conduction": -4.624}}, "edges_in_this_cell's_zone": ["0.24 Å⁻¹ from Γ", "Γ"], "gap_eV": 1.226, "least_direct_gap_eV": 1.325, "vacuum_rise_from_far_to_facing_side_eV": -1.069, "before_relaxing": {"symbols": ["Br", "Bi", "Te"], "cell": [[4.0326, 0.0, 0.0], [-2.0163, 3.492334, 0.0], [0.0, 0.0, 17.483081]], "positions": [[0.0, 2.328223, 7.0], [0.0, 0.0, 8.591157], [2.0163, 1.164111, 10.483081]]}, "relaxed": {"symbols": ["Br", "Bi", "Te"], "cell": [[4.280194, 0.0, 0.0], [-2.140097, 3.706757, 0.0], [0.0, 0.0, 17.579722]], "positions": [[-0.0, 2.471171, 7.0], [-0.0, 0.0, 8.828595], [2.140097, 1.235586, 10.579722]]}}, "alignment": "type II, with electrons in TiNBr and holes in BiBrTe, 0.50 eV apart", "barriers_from_first_into_second_eV": {"electron": 0.729, "hole": -1.101}, "stack": {"principal_strains": [[0.0226, -0.0187], [0.0198, -0.0212]], "spacing_A": 3.545, "rigid_binding_meV_per_A2": 10.87, "rise_of_second_sheet_by_the_dipole_eV": 0.019, "before_relaxing": {"symbols": ["Ti", "Ti", "N", "Br", "N", "Br", "Ti", "Ti", "N", "Br", "N", "Br", "Ti", "Ti", "N", "Br", "N", "Br", "Ti", "Ti", "N", "Br", "N", "Br", "Ti", "Ti", "N", "Br", "N", "Br", "Ti", "Ti", "N", "Br", "N", "Br", "Ti", "Ti", "N", "Br", "N", "Br", "Ti", "Ti", "N", "Br", "N", "Br", "Ti", "Ti", "N", "Br", "N", "Br", "Ti", "Ti", "N", "Br", "N", "Br", "Ti", "Ti", "N", "Br", "N", "Br", "Ti", "Ti", "N", "Br", "N", "Br", "Br", "Bi", "Te", "Br", "Bi", "Te", "Br", "Bi", "Te", "Br", "Bi", "Te", "Br", "Bi", "Te", "Br", "Bi", "Te", "Br", "Bi", "Te", "Br", "Bi", "Te", "Br", "Bi", "Te", "Br", "Bi", "Te"], "cell": [[8.544664, 0.0, 0.0], [-1.377265, 18.535549, 0.0], [0.0, 0.0, 26.524671]], "positions": [[2.297784, 16.99092, 10.496397], [3.538025, 14.673976, 8.983553], [4.135309, 16.218605, 10.085304], [1.7005, 15.446291, 12.479949], [1.7005, 15.446291, 9.394645], [4.135309, 16.218605, 7.0], [5.972833, 15.446291, 10.496397], [7.213074, 13.129347, 8.983553], [-0.734307, 14.673976, 10.085304], [5.375549, 13.901662, 12.479949], [5.375549, 13.901662, 9.394645], [-0.734307, 14.673976, 7.0], [1.103217, 13.901662, 10.496397], [2.343459, 11.584718, 8.983553], [2.940742, 13.129347, 10.085304], [0.505934, 12.357033, 12.479949], [0.505934, 12.357033, 9.394645], [2.940742, 13.129347, 7.0], [4.778266, 12.357033, 10.496397], [6.018508, 10.040089, 8.983553], [6.615791, 11.584718, 10.085304], [4.180983, 10.812404, 12.479949], [4.180983, 10.812404, 9.394645], [6.615791, 11.584718, 7.0], [-0.091349, 10.812404, 10.496397], [1.148892, 8.49546, 8.983553], [1.746176, 10.040089, 10.085304], [-0.688633, 9.267774, 12.479949], [-0.688633, 9.267774, 9.394645], [1.746176, 10.040089, 7.0], [3.5837, 9.267774, 10.496397], [4.823941, 6.950831, 8.983553], [5.421225, 8.49546, 10.085304], [2.986416, 7.723145, 12.479949], [2.986416, 7.723145, 9.394645], [5.421225, 8.49546, 7.0], [7.258749, 7.723145, 10.496397], [-0.045674, 5.406202, 8.983553], [0.551609, 6.950831, 10.085304], [6.661465, 6.178516, 12.479949], [6.661465, 6.178516, 9.394645], [0.551609, 6.950831, 7.0], [2.389133, 6.178516, 10.496397], [3.629375, 3.861572, 8.983553], [4.226658, 5.406202, 10.085304], [1.79185, 4.633887, 12.479949], [1.79185, 4.633887, 9.394645], [4.226658, 5.406202, 7.0], [6.064182, 4.633887, 10.496397], [7.304424, 2.316943, 8.983553], [7.901707, 3.861572, 10.085304], [5.466899, 3.089258, 12.479949], [5.466899, 3.089258, 9.394645], [7.901707, 3.861572, 7.0], [1.194567, 3.089258, 10.496397], [2.434808, 0.772314, 8.983553], [3.032091, 2.316943, 10.085304], [0.597283, 1.544629, 12.479949], [0.597283, 1.544629, 9.394645], [3.032091, 2.316943, 7.0], [4.869616, 1.544629, 10.496397], [4.732592, 17.763234, 8.983553], [6.70714, 0.772314, 10.085304], [4.272332, -0.0, 12.479949], [4.272332, -0.0, 9.394645], [6.70714, 0.772314, 7.0], [0.0, 0.0, 10.496397], [-0.137024, 16.218605, 8.983553], [0.46026, 17.763234, 10.085304], [6.570116, 16.99092, 12.479949], [6.570116, 16.99092, 9.394645], [0.46026, 17.763234, 7.0], [4.683519, 2.641407, 19.524671], [6.870279, 3.87711, 17.696076], [4.784705, 5.112813, 15.944949], [1.018308, 17.469846, 19.524671], [4.582332, 0.17, 17.696076], [2.496759, 1.405703, 15.944949], [4.98708, 10.055626, 19.524671], [7.173839, 11.291329, 17.696076], [5.088266, 12.527032, 15.944949], [2.699133, 6.348516, 19.524671], [4.885893, 7.58422, 17.696076], [2.80032, 8.819923, 15.944949], [0.411187, 2.641407, 19.524671], [2.597946, 3.87711, 17.696076], [0.512373, 5.112813, 15.944949], [5.29064, 17.469846, 19.524671], [0.31, 0.17, 17.696076], [6.769091, 1.405703, 15.944949], [3.002694, 13.762736, 19.524671], [5.189453, 14.998439, 17.696076], [3.10388, 16.234142, 15.944949], [0.714747, 10.055626, 19.524671], [2.901507, 11.291329, 17.696076], [0.815934, 12.527032, 15.944949], [6.971466, 6.348516, 19.524671], [0.61356, 7.58422, 17.696076], [7.072652, 8.819923, 15.944949], [7.275026, 13.762736, 19.524671], [0.917121, 14.998439, 17.696076], [7.376212, 16.234142, 15.944949]]}, "relaxed": {"symbols": ["Ti", "Ti", "N", "Br", "N", "Br", "Ti", "Ti", "N", "Br", "N", "Br", "Ti", "Ti", "N", "Br", "N", "Br", "Ti", "Ti", "N", "Br", "N", "Br", "Ti", "Ti", "N", "Br", "N", "Br", "Ti", "Ti", "N", "Br", "N", "Br", "Ti", "Ti", "N", "Br", "N", "Br", "Ti", "Ti", "N", "Br", "N", "Br", "Ti", "Ti", "N", "Br", "N", "Br", "Ti", "Ti", "N", "Br", "N", "Br", "Ti", "Ti", "N", "Br", "N", "Br", "Ti", "Ti", "N", "Br", "N", "Br", "Br", "Bi", "Te", "Br", "Bi", "Te", "Br", "Bi", "Te", "Br", "Bi", "Te", "Br", "Bi", "Te", "Br", "Bi", "Te", "Br", "Bi", "Te", "Br", "Bi", "Te", "Br", "Bi", "Te", "Br", "Bi", "Te"], "cell": [[8.544664, 0.0, 0.0], [-1.377265, 18.535549, 0.0], [0.0, 0.0, 26.697836]], "positions": [[2.285975, 16.975555, 10.512842], [3.527529, 14.659252, 9.031266], [4.122904, 16.203869, 10.131586], [1.653961, 15.435488, 12.503381], [1.690137, 15.432887, 9.406228], [4.122094, 16.204598, 7.038245], [5.961321, 15.43381, 10.506151], [7.201381, 13.115321, 9.027042], [-0.747112, 14.660935, 10.128442], [5.367852, 13.899945, 12.507715], [5.363779, 13.885347, 9.409879], [-0.746667, 14.660883, 7.036077], [1.090721, 13.887244, 10.503021], [2.338848, 11.571278, 9.029547], [2.931076, 13.114645, 10.13668], [0.480702, 12.34378, 12.483324], [0.498076, 12.344117, 9.395863], [2.936539, 13.114264, 7.039407], [4.770289, 12.3434, 10.517153], [6.010513, 10.025686, 9.031233], [6.607849, 11.570909, 10.132686], [4.171506, 10.795438, 12.516882], [4.174948, 10.799023, 9.414428], [6.60133, 11.571829, 7.037987], [-0.096946, 10.79831, 10.496842], [1.146198, 8.480284, 9.026354], [1.741776, 10.025306, 10.12941], [7.889433, 9.248094, 12.488904], [7.85015, 9.251556, 9.398821], [1.746844, 10.024379, 7.036743], [3.578156, 9.253158, 10.513763], [4.820954, 6.937799, 9.029569], [5.417594, 8.482107, 10.136678], [2.992408, 7.690164, 12.500064], [2.984204, 7.710526, 9.406105], [5.41444, 8.482064, 7.039581], [7.257145, 7.709645, 10.507023], [-0.050423, 5.391337, 9.028367], [0.550178, 6.935468, 10.130017], [6.67387, 6.164862, 12.508891], [6.657713, 6.16538, 9.408738], [0.547844, 6.93572, 7.036318], [2.38713, 6.162179, 10.503179], [3.625979, 3.846203, 9.025774], [4.224225, 5.391945, 10.127575], [1.844113, 4.591217, 12.490293], [1.787165, 4.618155, 9.400212], [4.225798, 5.39136, 7.0371], [6.059245, 4.621201, 10.511939], [7.295176, 2.304467, 9.026982], [7.896218, 3.848687, 10.132328], [5.447878, 3.080863, 12.504737], [5.460959, 3.076401, 9.410012], [7.892539, 3.848531, 7.037024], [1.189299, 3.074049, 10.502221], [2.427227, 0.75677, 9.028222], [3.026226, 2.300522, 10.128196], [0.566591, 1.539575, 12.494767], [0.589056, 1.531221, 9.400316], [3.029322, 2.300856, 7.036415], [4.861382, 1.529891, 10.51146], [4.719873, 17.748798, 9.026613], [6.695858, 0.759901, 10.12613], [4.275425, -0.020484, 12.509113], [4.261566, -0.016324, 9.410876], [6.693578, 0.759729, 7.036225], [-0.012396, -0.012211, 10.501288], [-0.147893, 16.205635, 9.027544], [0.448457, 17.749013, 10.132879], [6.516216, 17.003664, 12.488906], [6.558418, 16.977395, 9.4006], [0.453634, 17.748307, 7.037041], [4.730519, 2.689704, 19.47958], [6.858541, 3.904911, 17.636739], [4.731411, 5.220603, 15.936245], [1.095689, 17.623303, 19.551201], [4.614917, 0.224148, 17.667092], [2.502807, 1.445597, 15.890438], [5.053455, 9.990926, 19.739673], [7.180861, 11.317719, 17.956421], [5.064645, 12.523851, 16.186034], [2.726955, 6.277605, 19.600175], [4.864993, 7.593681, 17.826553], [2.749667, 8.922393, 16.143783], [0.441065, 2.680581, 19.468404], [2.592336, 3.913594, 17.653295], [0.468239, 5.231086, 15.960944], [5.379997, 17.606335, 19.541106], [0.340691, 0.218972, 17.654987], [6.762032, 1.419536, 15.876759], [3.106868, 13.850827, 19.721501], [5.229584, 15.046193, 17.848374], [3.115597, 16.207781, 16.040585], [0.764368, 10.012964, 19.742275], [2.918224, 11.319771, 17.970865], [0.810084, 12.537305, 16.213624], [6.996674, 6.260074, 19.584573], [0.597055, 7.602532, 17.841914], [7.020233, 8.899047, 16.145183], [7.359961, 13.843929, 19.70865], [0.964874, 15.05299, 17.872806], [-1.141816, 16.182975, 16.048998]]}}, "notes_on_the_results": {"warnings": ["In this cell BiBrTe ripples by 0.3 Å from crest to trough, in r²SCAN+rVV10. The spacing is between the faces' mean heights, and the binding is against the sheets held in that shape."]}, "run_times": ["HSE06 bands of a free sheet in our DFT code, on 12×12 k-points (3 atoms): 24 s on 16 vCPUs (Intel Xeon).", "HSE06 bands of a free sheet with spin–orbit coupling in our DFT code, on 12×12 k-points (3 atoms): 322 s on 16 vCPUs (AMD EPYC).", "r²SCAN bands of a free sheet with spin–orbit coupling in our DFT code, on 24×24 k-points (3 atoms): 55 s on 16 vCPUs (Intel Xeon).", "relaxation in r²SCAN+rVV10, in our DFT code (102 atoms): 184 s on 16 vCPUs (AMD EPYC).", "single point in r²SCAN+rVV10, in our DFT code, 3 runs (30 to 102 atoms): 40 to 48 s each on 16 vCPUs (AMD EPYC, Intel Xeon)."]}